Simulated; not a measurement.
{"formula": "C29H35NO6", "space_group": "P1", "property": "orbital make-up of the electronic states", "method": {"name": "r²SCAN+rVV10, with Löwdin's projections of the states", "program": "our DFT code", "known_error": "In our tests on 61 crystals, our DFT code and VASP agreed within 0.05 eV on a centre and 1 point on a share nine times in ten, but another choice of orbitals often changes a share by 10 to 60% of itself, and typically moves a centre by 0.1 eV, or by 0.3 for an early metal's d and 0.7 for a metal's p."}, "notes": ["Our DFT code projects the states on free atoms' orbitals, made orthogonal by Löwdin's method, and our own script averages over energy, so counts and shares are approximate.", "A shell's centre is the mean energy of the middle 80% of its filled states, over all its element's atoms, and its marks are the means around their 10% and 90% points. Its count includes its share of the bonds, so a formally empty shell has one too.", "Energies are from the valence-band top, and states are counted down to −12 eV. A shell may have gaps between its marks, so its centre is a mean and needn't be a level. Weight in a distant band can pull a mark far out, and the centre too.", "The shares of the highest filled and the lowest empty state are means over any states that are degenerate with them. Those within 0.3 eV can differ, since a flatter band nearby can outweigh that state.", "The rest of the states lies in shells that aren't named, such as most elements' outer s, or in no orbital, as between the atoms.", "The remaining notes are on the crystal's structure and ground state.", "In a crystal of molecules, the gap in r²SCAN+rVV10 was typically 35 to 45% narrower than by G₀W₀ in our tests."], "caution": "Some of these results are doubtful; see the notes after them.", "structure": {"cell": {"a": 5.687, "b": 9.931, "c": 12.221, "alpha": 113.1, "beta": 91.66, "gamma": 96.35}, "sites": [["C", "1a", 0, 0, 0], ["C", "1a", -0.0029, 0.6361, 0.7239], ["C", "1a", 0.02, 0.5878, 0.0583], ["C", "1a", 0.0446, 0.3642, 0.5446], ["C", "1a", 0.1144, 0.76, 0.4152], ["C", "1a", 0.2003, 0.619, 0.6614], ["C", "1a", 0.2234, 0.4825, 0.572], ["C", "1a", 0.2769, 0.5593, 0.059], ["C", "1a", 0.3053, 0.4348, 0.0989], ["C", "1a", 0.3107, 0.0906, 0.7717], ["C", "1a", 0.3605, 0.1393, 0.6816], ["C", "1a", 0.3778, 0.5296, 0.9391], ["C", "1a", 0.3942, 0.1472, 0.2647], ["C", "1a", 0.4519, 0.8168, 0.1484], ["C", "1a", 0.4813, 0.1182, 0.8646], ["C", "1a", 0.5488, 0.1735, 0.4701], ["C", "1a", 0.5846, 0.2138, 0.681], ["C", "1a", 0.5886, 0.2023, 0.3632], ["C", "1a", 0.6144, 0.0717, 0.2454], ["C", "1a", 0.6513, 0.254, 0.5809], ["C", "1a", 0.7007, 0.1972, 0.8675], ["C", "1a", 0.7434, 0.5935, 0.4031], ["C", "1a", 0.752, 0.2438, 0.7767], ["C", "1a", 0.7699, 0.9048, 0.3205], ["C", "1a", 0.7717, 0.1034, 0.1611], ["C", "1a", 0.7889, 0.8583, 0.5489], ["C", "1a", 0.8196, 0.5177, 0.6977], ["C", "1a", 0.8489, 0.751, 0.4281], ["C", "1a", 0.8403, 0.3803, 0.607], ["H", "1a", -0.0003, 0.6814, 0.035], ["H", "1a", 0.0637, 0.2573, 0.4757], ["H", "1a", 0.1057, 0.1081, 0.0294], ["H", "1a", 0.1134, 0.9137, 0.9739], ["H", "1a", 0.1536, 0.6982, 0.3235], ["H", "1a", 0.1993, 0.8732, 0.4438], ["H", "1a", 0.1358, 0.0334, 0.7701], ["H", "1a", 0.1907, 0.7102, 0.471], ["H", "1a", 0.2029, 0.3333, 0.0354], ["H", "1a", 0.2389, 0.4587, 0.1866], ["H", "1a", 0.2239, 0.121, 0.6116], ["H", "1a", 0.2361, 0.0845, 0.2766], ["H", "1a", 0.3011, 0.4197, 0.8757], ["H", "1a", 0.3402, 0.7113, 0.6831], ["H", "1a", 0.3823, 0.4672, 0.5241], ["H", "1a", 0.3386, 0.6104, 0.9039], ["H", "1a", 0.3721, 0.2131, 0.2136], ["H", "1a", 0.444, 0.0811, 0.9355], ["H", "1a", 0.4176, 0.0792, 0.4572], ["H", "1a", 0.4909, 0.4171, 0.1025], ["H", "1a", 0.5693, 0.5301, 0.9472], ["H", "1a", 0.5503, 0.5849, 0.4022], ["H", "1a", 0.5972, 0.8492, 0.5556], ["H", "1a", 0.6627, 0.531, 0.7474], ["H", "1a", 0.7035, 0.3016, 0.3733], ["H", "1a", 0.7902, 0.5167, 0.3169], ["H", "1a", 0.812, 0.5622, 0.4729], ["H", "1a", 0.8305, 0.2228, 0.9419], ["H", "1a", 0.8707, 0.8316, 0.6185], ["H", "1a", 0.8547, 0.9719, 0.5639], ["H", "1a", 0.8702, 0.9863, 0.9277], ["H", "1a", 0.9254, 0.3025, 0.7785], ["H", "1a", 0.9153, 0.4894, 0.9916], ["H", "1a", 0.9488, 0.6071, 0.1444], ["H", "1a", 0.9774, 0.7417, 0.794], ["O", "1a", 0.3683, 0.8478, 0.0704], ["O", "1a", 0.4227, 0.6867, 0.1549], ["O", "1a", 0.7164, 0.7809, 0.3352], ["O", "1a", 0.7955, 0.2201, 0.1497], ["O", "1a", 0.8767, 0.9865, 0.0968], ["O", "1a", 0.9415, 0.9971, 0.3661], ["N", "1a", 0.5965, 0.9261, 0.2454]], "relaxed_in": "r²SCAN+rVV10", "starting_structure": "a measured one from the Crystallography Open Database"}, "values": {"filled_shells": {"C 2p": {"electrons_per_atom": 2.8, "centre_eV": -4.83, "lower_mark_eV": -9.0, "upper_mark_eV": -1.6}, "H 1s": {"electrons_per_atom": 0.7, "centre_eV": -5.17, "lower_mark_eV": -9.1, "upper_mark_eV": -3.0}, "O 2p": {"electrons_per_atom": 4.4, "centre_eV": -4.1, "lower_mark_eV": -8.0, "upper_mark_eV": -1.4}, "N 2p": {"electrons_per_atom": 3.3, "centre_eV": -5.43, "lower_mark_eV": -10.8, "upper_mark_eV": -1.1}}, "shares_within_0.3_eV_of_the_valence_band_top_percent": {"C 2p": 95, "O 2p": 2, "H 1s": 1, "N 2p": 1, "the rest": 2}, "shares_within_0.3_eV_of_the_conduction_band_bottom_percent": {"C 2p": 90, "O 2p": 3, "H 1s": 1, "the rest": 6}, "shares_of_the_highest_filled_state_percent": {"C 2p": 94, "O 2p": 3, "N 2p": 1, "H 1s": 1, "the rest": 2}, "shares_of_the_lowest_empty_state_percent": {"C 2p": 90, "O 2p": 3, "H 1s": 1, "the rest": 6}}, "ground_state": {"method": "r²SCAN+rVV10", "program": "our DFT code", "energy_above_hull_meV_per_atom": 164, "magnetic_order": "none"}, "notes_on_the_results": {"notes": ["What a shell has below the lowest energy that is counted, as in the 2s bands of N, O and F, is left out, so its count can be short. That limit may run through a band here, so the marks and centres of N 2p may depend on it.", "The remaining notes are on the crystal's structure and ground state.", "Its volume ends 6% smaller than in the measured structure from which it began. The calculation leaves out thermal and zero-point expansion."]}, "run_times": {"this_property": ["Our DFT code, r²SCAN+rVV10 single point with density of states (71 atoms, 45 k-points, 300-point k-mesh for the density of states): 4.4 min on 16 vCPUs (AMD EPYC)."]}}